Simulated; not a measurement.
{"formula": "In6MoO12", "space_group": "R-3", "property": "point defect", "of": {"defect": "Mo vacancy"}, "method": {"name": "r²SCAN supercell at one k-point, searched from several starting structures in PBEsol, corrected for its size, and set against HSE06's band edges", "program": "VASP 6.6.1, with our DFT code for the band edges and the permittivity, and pydefect 0.10.1 for the correction"}, "notes": ["Charges from +4 to −6 were calculated, in a supercell of 76 atoms whose images lie 9.5 Å apart. There, at one mean-value k-point, away from Γ, VASP relaxed 87 defect structures with PBEsol, and then, with r²SCAN, the best at each charge that the defect held. A relaxation stops, often at its first step in the second functional, once it is predicted to gain under 4 meV more in the first or 8 meV in the second, and that gain is counted. One that runs out of steps may have up to 50 meV left. The size correction (after Kumagai and Oba) uses a static permittivity of 21 to 99 by axis.", "The remaining notes are on the crystal's structure and ground state.", "The gap in r²SCAN is typically 20 to 30% too narrow, by our tests."], "caution": "Some of these results are doubtful; see the notes after them.", "values": {"host_band_gap_eV": 3.67, "stable_charges": null, "transition_levels": [{"charges": "+4/+3", "above_valence_band_eV": 1.45, "below_conduction_band_eV": 2.21}, {"charges": "+3/+2", "above_valence_band_eV": null, "below_conduction_band_eV": null}, {"charges": "+2/0", "above_valence_band_eV": null, "below_conduction_band_eV": null}, {"charges": "0/-1", "above_valence_band_eV": null, "below_conduction_band_eV": null}, {"charges": "-1/-2", "above_valence_band_eV": 2.11, "below_conduction_band_eV": 1.56}, {"charges": "-2/-6", "above_valence_band_eV": 2.23, "below_conduction_band_eV": 1.44}], "formation_energy_with_fermi_level_at_valence_band_top_eV": {"+4": 0.51, "+3": 1.96, "+2": null, "+1": 6.33, "0": null, "-1": null, "-2": null, "-3": null, "-4": null, "-5": null, "-6": null}, "formation_energy_with_fermi_level_in_mid_gap_eV": null, "growth_for_these_energies": {"favours_the_defect": "most", "chemical_potentials_from_elements_at_0_K_eV": {"Mo": -5.2}, "in_equilibrium_with": ["the phases into which the crystal would decompose, in its place", "O₂ gas at 1000 K and 1 bar", "solid In₂O₃ from the Materials Project", "solid In₂Mo₃O₁₂ from the Materials Project"]}, "opposite_growth": {"chemical_potentials_from_elements_at_0_K_eV": {"Mo": -2.0}, "in_equilibrium_with": ["the phases into which the crystal would decompose, in its place", "solid In₂O₃ from the Materials Project", "solid In₂Mo₃O₁₂ from the Materials Project", "solid MoO₂ from the Materials Project"], "adds_to_formation_energy_eV": 3.2}, "unpaired_electrons": {"+4": 0, "+3": 1, "+2": 0, "0": 0, "-1": null, "-2": null, "-6": null}}, "structure": {"cell": {"a": 9.508, "c": 8.951}, "sites": [["In", "18f", 0.0336, 0.2497, 0.6445], ["Mo", "3a", 0, 0, 0], ["O", "18f", 0.0172, 0.1768, 0.8814], ["O", "18f", 0.0195, 0.2187, 0.3946]], "relaxed_in": "r²SCAN", "starting_structure": "a calculated one from the Alexandria database"}, "ground_state": {"method": "r²SCAN", "program": "our DFT code", "energy_above_hull_meV_per_atom": 32, "magnetic_order": "none"}, "notes_on_the_results": {"notes": ["Aligned by the mean electrostatic potential, HSE06's valence-band top lies 0.74 eV below r²SCAN's, and its conduction-band bottom 0.20 eV above r²SCAN's, whose gap is 2.73 eV with the supercell's settings. Unless it is said below, a deep level stays put while those edges move, so its depth changes by that edge's shift.", "The level (−2/−6) takes more than one electron at once (negative U), and there the charge −3 lies 0.16 eV higher, −4 lies 0.45 eV higher and −5 lies 0.54 eV higher.", "At a charge of −6, its 6 nearest O (at first 1.92 Å away) move about 0.45 Å outwards. At a charge of −2, one O atom nearby moves 1.7 Å, into the empty site, and then has 2 O at 1.41 to 1.51 Å. At a charge of −1, with one unpaired electron and 82% of the atoms' spin on three O, one O atom nearby moves 1.7 Å, and then has 2 O at 1.34 to 1.41 Å. At a charge of +3, with one unpaired electron and 57% of the atoms' spin on two O, one O atom nearby moves 1.4 Å, and then has 2 O at 1.41 Å, while one other O atom moves 1.4 Å, and 6 atoms have between them formed 4 O–O bonds of 1.41 Å. At a charge of +4, one O atom nearby moves 1.6 Å, and then has 2 O at 1.35 Å, while one other O atom moves 1.6 Å, and 6 atoms have between them formed 4 O–O bonds of 1.35 Å.", "At a charge of −4 it or the atoms near it can rearrange, but the best such structure that was found misses being stable by 0.45 eV where it comes nearest: one O atom nearby moves 1.0 Å, and then has 1 O at 1.48 Å, while 5 other O atoms move 0.6 to 0.7 Å.", "These energies put the crystal 32 meV per atom above its competing phases of other formulas, so it is taken as level with them, which narrows the chemical potentials' range or fixes them.", "At a charge of −2 at least one starting structure didn't settle, or rearranged the whole cell, and is left out. At a charge of −4 or above, the vacancy's holes can bond the anions around it in many ways. So further starting structures brought those anions together, or moved one towards the empty site. The most promising new structures, if any, were also relaxed in r²SCAN, and count where it finds them clearly lower. A still lower one isn't ruled out. At a charge of −6 the correction for the cell's size is 2.2 eV. It takes the charge as a point, and hasn't been tested here at so high a charge, so what rests on that state is less sure than usual.", "The closed shell at a charge of +2 came out unstable beside a stable open one, from whose structure it wasn't started. So a lower form or spin of it may have been missed, and its energy and levels aren't settled. The closed shell at a charge of 0 came out unstable beside a stable open one, from whose structure it wasn't started. So a lower form or spin of it may have been missed, and its energy and levels aren't settled. That charge may be the lowest in mid-gap, so the energy there isn't settled. With the Fermi level at the conduction-band bottom, In on Mo's site and a distant vacancy of In together may cost less, so there this vacancy may turn into such a pair.", "These numbers aren't settled, and are only for information. With the Fermi level at the valence-band top, the formation energy came out at 4.50 eV at a charge of +2 and 8.43 eV at 0. Counted from the valence-band top, the runs put the level (+3/−1) at 1.97 eV. In mid-gap the formation energy came out at 7.47 eV.", "O₂ is taken as no richer than at 1000 K and 1 bar, and all else is at 0 K. With the Fermi level near enough to the conduction-band bottom its energy is below zero, so it would form until it had pushed the Fermi level back.", "The size correction reaches 2.2 eV, so the energy at a charge of −5 and −6 is less sure. Its structure at a charge of +2 and 0 isn't described here, and may differ by bonds that are broken or made. Only the nearest neighbours are listed, so longer bonds may be left out. In such a compound of Mo, HSE06's gap may be too wide as well as too narrow, and the levels' depths err with it. The edges' error also passes into the formation energies of charged states, and of those with a shallow or localised carrier.", "The charge −2 is stable by only 0.10 eV, which is within this method's error, so it may not be stable at all.", "Separate calculations, on this crystal or similar ones, suggest that, at a charge of −1, −2, −3, −4, −5 or −6, the vacancy may have a lower structure than this search found. So the values that this is estimated to change most aren't given, and others may be off by some tenths of an eV. The other values and notes are for the structures that were found, which may persist behind a barrier that wasn't calculated."], "on_the_method": {"known_error": "This sort of defect wasn't checked systematically, but donors' levels deeper than 0.1 eV were 0.4 eV from measured ones on average, and anion vacancies' 0.6 eV; formation energies were 0.5 eV off for Schottky and Frenkel pairs, nearly all in halides, and a like calculation of neutral oxygen vacancies was 0.8 eV off."}}, "run_times": {"this_property": ["Our DFT code, r²SCAN single point (19 atoms, 54 k-points): 9 s on 4 vCPUs (Intel Xeon 6975P-C).", "Our DFT code, HSE06 single point with band energies (19 atoms, 54 k-points, bands at 3 k-points): 57 s on 16 vCPUs (AMD EPYC).", "Our DFT code, r²SCAN single point with band energies (19 atoms, 100 k-points, bands at 4 k-points): 5 s on 16 vCPUs (Intel Xeon).", "Our DFT code, r²SCAN DFPT Γ-point phonons, permittivity and Born charges with their ground state (19 atoms, 81 k-points, further k-points of its own for the field's response): 62 s on 16 vCPUs (AMD EPYC).", "Our DFT code, r²SCAN DFPT Γ-point phonons with their ground state (19 atoms, 275 k-points): 84 s on 16 vCPUs (AMD EPYC).", "pydefect, finite-size charge corrections, 102 runs: 2 to 5 s each on 4 vCPUs, summing to 4.0 min.", "Its runs, timed or not, include those on the perfect crystal, and any on an element, but not those behind its hull of competing phases."]}}